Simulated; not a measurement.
{"formula": "CsPuSiS4", "space_group": "P-1", "property": "magnetic ground state among collinear orders", "method": {"name": "r²SCAN+rVV10", "program": "dft", "known_error": "On compounds of Ce, Yb and the actinides in our tests, it told rightly whether a magnet has a net moment or is an antiferromagnet in 29 of 41, and gave moments to 30 of 43 that have no magnetic order."}, "notes": ["The moments are spins alone, and a site's is that within a sphere whose radius is about 0.4 of its atom's shortest bond.", "The values with spin–orbit coupling rest on a further run, with no atom moved and the spins started along c. All the others leave it out. A small change in an actinide's spin doesn't show that the coupling matters little.", "A partly filled 5f shell has several states in r²SCAN, and a calculation can end in one that is up to 0.1 eV per atom above the lowest, with another gap and another ranking of the magnetic orders. An order of the 5f electrons can distort a crystal far more here than it really does: in our tests it strained a cubic one by 3.5%.", "The moments on plutonium are the spins alone, without the orbital moment, which opposes the spin and is usually as large or larger. The real moments on plutonium, and their order, may be quite different, or they may vanish. With five 5f electrons plutonium's real moment is about 1 μB at most, and with six it is zero, so a larger spin here doesn't mean a larger real moment.", "r²SCAN puts the filled 5f levels of plutonium too high and the empty ones too low, so the real gap may be much wider than r²SCAN's.", "With spin–orbit coupling a gap in r²SCAN+rVV10 is usually too narrow, so it needn't be nearer the real one than the gap without."], "caution": "Some of these results are doubtful; see the notes after them.", "values": {"magnetic_order": "ferromagnetic", "kind_of_order_is_decided_in_this_method": false, "net_moment_μB_per_formula_unit": 5.0, "magnetisation_T": 0.31, "site_moments_μB": {"Pu": 4.76}, "with_spin_orbit": {"sizes_of_spin_moments_μB": {"Pu": 4.59}, "net_spin_moment_μB_per_formula_unit": 4.85}, "without_it_on_the_same_k_points": {"sizes_of_spin_moments_μB": {"Pu": 4.76}, "net_spin_moment_μB_per_formula_unit": 5.0}, "list_of_orders_from_another_structure_or_filling": [{"order": "spins opposed in half of the Pu–Pu pairs at 4.35 Å, half at 5.04 Å, none at 6.42 Å, all at 6.61 Å and half at 8.68 Å", "energy_meV_per_magnetic_atom": -44}, {"order": "spins opposed in half of the Pu–Pu pairs at 4.35 Å, half at 5.04 Å, all at 6.42 Å, all at 6.61 Å and half at 8.68 Å", "energy_meV_per_magnetic_atom": -43}, {"order": "parallel spins", "energy_meV_per_magnetic_atom": 0}, {"order": "spins opposed in none of the Pu–Pu pairs at 4.35 Å, none at 5.04 Å, none at 6.42 Å, none at 6.61 Å and all at 8.68 Å", "energy_meV_per_magnetic_atom": 0.0}]}, "structure": {"cell": {"a": 6.428, "b": 6.71, "c": 9.349, "alpha": 89.77, "beta": 70.76, "gamma": 84.72}, "sites": [["Cs", "2i", 0.2249, 0.2501, 0.0631], ["Pu", "2i", 0.2694, 0.2873, 0.5438], ["Si", "2i", 0.2912, 0.7468, 0.329], ["S", "2i", 0.0912, 0.7633, 0.1905], ["S", "2i", 0.0943, 0.7249, 0.5606], ["S", "2i", 0.4752, 0.5115, 0.7187], ["S", "2i", 0.4915, 0.9874, 0.3064]], "relaxed_in": "r²SCAN+rVV10", "starting_structure": "a calculated one from the Alexandria database"}, "ground_state": {"method": "r²SCAN+rVV10", "program": "dft", "energy_above_hull_meV_per_atom": 0}, "notes_on_the_results": {"notes": ["By their coarse meshes of k-points, the list's energies can be several meV off.", "The crystal's relaxation began in space group P2_1/m with 14 atoms in the primitive cell, and didn't keep that symmetry.", "The magnetic order is undecided, since an order that lay near or below parallel spins in rougher runs has no final run on this structure. The values are for the lowest that has one.", "This is the lowest state found from ten collinear starts. The list's distances and energies, per Pu, are from rougher runs with fewer k-points, on the structure to which parallel spins first relaxed. With the two compared states relaxed and with the full k-points, the best other state lies 5.2 meV per Pu higher. The list leaves out further states, from +1.2 up.", "Parallel spins gain 104 meV per Pu by a distortion that changes the crystal's symmetry, to which an opposed order led. Much of that gain may come from another filling of the f orbitals, and not from the atoms' moves.", "Another order, which lay 43 meV per Pu below parallel spins in the rougher runs, has no final run on this state's structure. So their lead may be smaller.", "The list is from before parallel spins gained 104 meV per Pu, so its differences hold much of that gain, and aren't couplings of the spins."]}}